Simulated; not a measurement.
{"formula": "SrSnS2", "space_group": "P2_1/c", "property": "relaxed structure and formation energy", "method": {"name": "r²SCAN+rVV10", "program": "dft", "known_error": "On compounds with a large volume per atom in our tests, it missed measured formation enthalpies by 0.06 eV per atom and volumes by 1.7% on average. Its competing phases and elements may have used one too. Put on one zero, their energies agreed within 0.13 meV per atom in nine of ten, but about one magnetic run in fifty ended in another state."}, "notes": ["A learned potential took the relaxation's first steps, and DFT finished it. No distortion of lower symmetry was looked for, except any that an order of spins or orbitals brings, so the crystal may be unstable against one.", "The values with spin–orbit coupling rest on a further run, with no atom moved. All the others leave it out.", "The hull is built from a list of measured and predicted phases of these elements, in the same method. Most of those were relaxed by a learned potential and then loosely by DFT, which in a few left the potential's cell as it was.", "A label such as S1 counts that element's sites, in the structure's order.", "The formation energy is relative to fcc Sr (ferromagnetic in r²SCAN+rVV10, unlike the real metal; the moments lower that metal by about 8 meV per Sr atom), grey Sn and orthorhombic S₈.", "Our list of phases has no other structure of this formula, so none was compared.", "The gap in r²SCAN+rVV10 is typically 20 to 30% too narrow, by our tests."], "structure": {"cell": {"a": 5.94, "b": 11.751, "c": 5.986, "beta": 95.4}, "sites": [["Sr", "4e", 0.0451, 0.1226, 0.2617], ["Sn", "4e", 0.4688, 0.6265, 0.7041], ["S", "4e", 0.097, 0.1236, 0.7663], ["S", "4e", 0.4479, 0.6543, 0.1357]], "relaxed_in": "r²SCAN+rVV10", "before_relaxation": {"source": "a calculated one from the Open Quantum Materials Database", "space_group": "P2_1/c", "cell": {"a": 5.987, "b": 11.898, "c": 6.029, "beta": 93.72}, "sites": [["Sr", "4e", 0.0395, 0.1244, 0.2651], ["Sn", "4e", 0.4785, 0.6273, 0.7123], ["S", "4e", 0.0814, 0.1233, 0.7675], ["S", "4e", 0.4584, 0.652, 0.1498]]}}, "values": {"formation_energy_eV_per_atom": -1.512, "energy_above_hull_meV_per_atom": 0, "cohesive_energy_eV_per_atom": 4.4, "band_gap_eV": 1.54, "gap_is_direct": false, "least_direct_gap_eV": 1.73, "density_g_per_cm3": 4.32, "volume_Å3_per_atom": 26.0, "magnetic_order": "none", "formation_energy_with_spin_orbit_eV_per_atom": -1.508, "band_gap_with_spin_orbit_eV": 1.52, "least_direct_gap_with_spin_orbit_eV": 1.67, "dimensions_of_bonding": 3, "is_polar": false, "nearest_neighbours_Å": {"Sn–S": 2.57, "Sr–S": 3.0}, "neighbours": {"Sr": "6 S at 3.00 to 3.07 Å [SrS₆ octahedron, angles 77 to 113°]", "Sn": "3 S (1 at 2.57, 1 at 2.61 and 1 at 2.62 Å) [SnS₃ trigonal pyramid]", "S1": "1 Sn at 2.57 Å and 4 Sr (1 at 3.00 and 3 at 3.01 Å)", "S2": "2 Sn at 2.61 and 2.62 Å (106° apart) and 2 Sr at 3.04 and 3.07 Å"}, "shortest_distances_of_other_pairs_Å": {"Sn–Sn": 3.89, "Sr–Sn": 3.9}, "lowest_mixture_of_other_formulas": [{"formula": "SnS", "space_group": "Pnma", "share_of_atoms": 0.5, "formation_energy_eV_per_atom": -0.522, "structure_is_from": "the Materials Project"}, {"formula": "SrS", "space_group": "Fm-3m", "share_of_atoms": 0.5, "formation_energy_eV_per_atom": -2.489, "structure_is_from": "the Materials Project"}], "energy_above_that_mixture_meV_per_atom": -7}, "notes_on_the_results": {"notes": ["Through its 6 S, Sr shares edges with 4 Sr and 2 Sn, and corners with 6 Sr (Sr–S–Sr 153 to 168°) and 4 Sn. Through its 3 S, Sn shares edges with 2 Sr, and corners with 4 Sr and 2 Sn (Sn–S–Sn 106°).", "No moments survive from a start with parallel spins.", "The band gap is indirect, from a point near k = (0.49, 0, −0.35) to the zone-boundary point k = (0.5, 0, 0). The least direct gap lies at a point near k = (0.5, 0, −0.36). Here k is in the reciprocal axes of the conventional cell."]}, "run_times": {"relaxation_and_ground_state": ["The learned potential PET-MAD, first guess at the structure, which DFT may not use (16 atoms): 10 s on 4 vCPUs (AMD EPYC).", "r²SCAN+rVV10 single point, 2 runs (16 atoms): 12 s (16 k-points) and 22 s (24 k-points, spin-polarised) on 4 vCPUs (AMD EPYC).", "r²SCAN+rVV10 single point (16 atoms, 100 k-points): 13 s on 16 vCPUs (AMD EPYC).", "r²SCAN+rVV10 relaxation (16 atoms, 24 k-points, 6 steps): 12 s on 16 vCPUs (AMD EPYC).", "r²SCAN+rVV10 single point with band energies, 2 runs (16 atoms, 24 k-points): 10 s (bands at 33 k-points) and 15 s (bands at 78 k-points) on 16 vCPUs (AMD EPYC).", "r²SCAN+rVV10 single point with band energies, 2 runs (16 atoms, 24 k-points, bands at 10 k-points): 15 s each on 4 vCPUs (AMD EPYC).", "r²SCAN+rVV10+SOC single point with band energies (16 atoms, 16 k-points, bands at 15 k-points): 20 s on 16 vCPUs (AMD EPYC).", "Together these used 24 vCPU-minutes."]}}